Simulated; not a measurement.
{"material": "P6₃/mmc Tc(0001) on Fm-3m Fe₃Al(111)", "family": "joints between two conductors", "design": {"substrate": "Fe3Al", "film": "Tc", "fit": 1}, "method": "One abrupt interface between two stoichiometric slabs in vacuum, at 0 K, with the film strained to the substrate. Indices are on the axes of each space group's standard setting. Each crystal was relaxed beforehand in r²SCAN+rVV10 in VASP. The learned potential PET-MAD ranked its faces and endings, and with D3 chose the arrangement, and but for magnetic metals and some other magnets set the film's thinning and inner displacements and each slab's far face, which DFT holds as they are. r²SCAN+rVV10 in our DFT code (PAW, 480 eV, dipole correction) relaxed up to 6 Å on each side of the interface, and the same atoms of each slab alone, for up to three pairs of endings. The values are those of the pair with the highest work of separation less the cost of its two cuts, which is the potential's less what the bare slabs gain in DFT.", "check_against_measurements": {"summary": "The works were compared with published values for 30 pairs. The 6 pairs of solid elements, whose values rest on estimated surface energies, were 0.27 J/m² off (root mean square), but the 24 of a metal on a carbide, nitride or boride, mostly measured as liquid drops and then raised by 28% (the median by which the solid metals' calculated surface energies exceed their liquids' measured surface tensions), were 1.3 J/m² too high on average, and their differences hardly beat predicting none (1.15 against 1.26 J/m²). The work functions of 41 faces, nearly all of elements, were 0.31 eV off, and 0.11 eV too low on average. Works between other compounds, and the distance, are unchecked. About a fifth of the library was added after this comparison: most of its magnets, ordered alloys and semimetals, every crystal of over 24 atoms, and those with Pr, Nd or a noble gas.", "properties": {"work of separation": {"bar": "missed, with an error in a change of 1.18 J/m², against a bar of 0.45 and 1.44 for predicting no change", "least_change_taken_as_resolved": "1.45 J/m²"}, "contact potential": {"bar": "missed, with an error in a change of 0.41 eV, against a bar of 0.30 and 0.82 for predicting no change", "least_change_taken_as_resolved": "0.45 eV"}}}, "warnings": ["r²SCAN often makes a magnetic metal's moments too large, as it may Fe₃Al's.", "Nothing tests how far the two crystals would react in time, or whether this interface could be grown. Other faces, endings or oxygen contents can give very different values."], "caution": "Some of these results are doubtful; see the notes after them.", "substrate": {"formula": "Fe3Al", "space_group": "Fm-3m", "lattice_lengths_A": [5.755, 5.755, 5.755], "face": "(111)", "cells_in_the_ending": 1, "outer_planes_before_relaxing": "Fe, Fe at 0.8 Å, Fe at 1.7 Å, Al at 2.5 Å", "on_the_relaxed_bare_face": "each element's outermost atom lies at a depth of 0.0 Å for Fe and 2.5 Å for Al", "bare_work_function_eV": 3.79}, "film": {"formula": "Tc", "space_group": "P6_3/mmc", "lattice_lengths_A": [2.733, 2.733, 4.377], "face": "(0001)", "cells_in_the_ending": 1, "outer_planes_before_relaxing": "Tc, Tc at 2.2 Å", "note": "The lattice lengths are the unstrained crystal's, and the bare levels the strained film's.", "bare_work_function_eV": 4.86}, "fit": "7 cells of Tc(0001) on 3 of Fe₃Al(111), with [5-4-10] along [1-21], in 43.0 Å² and 90 atoms; the film is strained by −2.5% and −2.5% in the plane and +1.8% along its normal", "values": {"work_of_separation_J_per_m2": 4.17, "shortest_distance_across_A": 2.37, "contact_potential_eV": 1.07}, "standard_errors": {}, "definitions": {"work_of_separation_J_per_m2": "The energy to part the interface into two relaxed slabs, with the film still strained.", "shortest_distance_across_A": "The shortest distance between an atom of the substrate and one of the film.", "contact_potential_eV": "The film's work function less the substrate's, on the bare faces that join."}, "search": ["the learned potential PET-MAD, with D3's dispersion, relaxed 48 placings of 3 pairs of endings, and has a work of separation of 6.47 J/m² for this one", "Fe₃Al ends, before relaxing and in one cell of its face, in Fe, Fe at 0.8 Å, Fe at 1.7 Å, Al at 2.5 Å", "Tc ends, before relaxing and in one cell of its face, in Tc, Tc at 2.2 Å", "the potential has no spin, and was given Cr in place of Fe", "in the search, magnetic Fe₃Al kept its bulk's structure throughout"], "other_endings": ["in the same DFT with Fe₃Al ending in Fe, Fe at 0.8 Å, Al at 1.7 Å, Fe at 2.5 Å, which ranks 0.24 J/m² behind: contact potential +1.05 eV and work of separation 4.33 J/m², with a bare work function of 3.81 eV for Fe₃Al and Tc–Fe nearest across (its joined cell's furthest atom, of Tc, moved 0.54 Å)"], "bonding": "shortest distance across 2.37 Å (Tc–Fe, the film's atom first); contacts within 1.17 times their covalent radii and 0.7 Å of both atoms' shortest: Tc–Fe 53.5 per nm² at 2.37–2.90 Å", "magnetism": ["bulk Fe₃Al is ferromagnetic, with 2.6 µB on Fe and 7.3 µB for each formula unit, which came lowest from 10 collinear starts in VASP's r²SCAN before it was relaxed, by 131 meV for each magnetic atom; longer and non-collinear orders weren't tried, and the real crystal's may differ", "in our DFT code's spheres, which differ from VASP's, its magnetic atoms nearest the interface have 2.3 to 2.7 µB on Fe, against 2.7 to 3.2 µB on Fe at the bare face; inside the slab they have 2.6 µB on Fe", "with spins started as in the bulk, the joined cell has 87.0 µB, and its parts 90.9"], "moments_of_the_structures_atoms_bohr_magnetons": [-0.15, 2.65, 2.71, 2.65, -0.11, 2.57, 2.64, 2.57, -0.11, 2.61, 2.6, 2.57, -0.1, 2.63, 2.67, 2.28, -0.15, 2.65, 2.72, 2.65, -0.11, 2.57, 2.64, 2.57, -0.11, 2.66, 2.6, 2.57, -0.11, 2.62, 2.67, 2.39, -0.15, 2.65, 2.72, 2.65, -0.11, 2.57, 2.64, 2.57, -0.11, 2.64, 2.6, 2.57, -0.11, 2.63, 2.67, 2.72, 0.0, -0.0, -0.0, 0.01, -0.07, 0.01, -0.01, -0.01, -0.01, 0.01, 0.0, -0.18, -0.0, 0.0, -0.0, 0.0, -0.54, -0.07, -0.0, 0.0, -0.01, -0.0, 0.0, -0.07, 0.0, -0.0, 0.0, 0.0, -0.07, 0.01, -0.0, -0.0, -0.01, 0.01, 0.01, 0.0, 0.0, 0.0, 0.0, -0.0, -0.07, -0.07], "structure": {"cell_A": [[0.0, 7.048, 0.0], [-6.104, -3.524, 0.0], [0.0, 0.0, 38.4]], "symbols": "Al Fe Fe Fe Al Fe Fe Fe Al Fe Fe Fe Al Fe Fe Fe Al Fe Fe Fe Al Fe Fe Fe Al Fe Fe Fe Al Fe Fe Fe Al Fe Fe Fe Al Fe Fe Fe Al Fe Fe Fe Al Fe Fe Fe Tc Tc Tc Tc Tc Tc Tc Tc Tc Tc Tc Tc Tc Tc Tc Tc Tc Tc Tc Tc Tc Tc Tc Tc Tc Tc Tc Tc Tc Tc Tc Tc Tc Tc Tc Tc Tc Tc Tc Tc Tc Tc", "substrate_atoms": 48, "positions_from_the_learned_potential_A": [[-2.03, 1.17, 6.53], [-4.07, 2.35, 7.36], [-4.07, 0.0, 8.19], [-2.03, 1.17, 9.02], [-4.07, 2.35, 9.85], [-4.07, 0.0, 10.68], [-2.03, 1.17, 11.52], [-4.07, 2.35, 12.35], [-4.07, 0.0, 13.18], [-2.03, 1.17, 14.01], [-4.07, 2.35, 14.84], [-4.07, 0.0, 15.67], [-2.03, 1.17, 16.5], [-4.07, 2.35, 17.33], [-4.07, 0.0, 18.16], [-2.03, 1.17, 18.99], [-4.07, -2.35, 6.53], [-6.1, -1.17, 7.36], [-6.1, 3.52, 8.19], [-4.07, -2.35, 9.02], [-6.1, -1.17, 9.85], [-6.1, 3.52, 10.68], [-4.07, -2.35, 11.52], [-6.1, -1.17, 12.35], [-6.1, 3.52, 13.18], [-4.07, -2.35, 14.01], [0.0, 2.35, 14.84], [-6.1, 3.52, 15.67], [-4.07, -2.35, 16.5], [0.0, 2.35, 17.33], [0.0, 0.0, 18.16], [-4.07, -2.35, 18.99], [-0.0, 4.7, 6.53], [-2.03, 5.87, 7.36], [-2.03, 3.52, 8.19], [-0.0, 4.7, 9.02], [-2.03, 5.87, 9.85], [-2.03, 3.52, 10.68], [-6.1, 1.17, 11.52], [-2.03, 5.87, 12.35], [-2.03, 3.52, 13.18], [-6.1, 1.17, 14.01], [-2.03, 5.87, 14.84], [-2.03, 3.52, 15.67], [-6.1, 1.17, 16.5], [-2.03, 5.87, 17.33], [-2.03, 3.52, 18.16], [-6.1, 1.17, 18.99], [-5.82, -0.33, 31.87], [-4.66, 0.68, 29.71], [-5.82, -0.33, 27.48], [-4.68, 0.68, 25.22], [-5.91, -0.43, 22.83], [-4.46, 0.25, 20.86], [-3.2, 0.17, 31.87], [-2.04, 1.18, 29.71], [-3.2, 0.18, 27.48], [-2.04, 1.18, 25.28], [-3.3, -0.04, 23.19], [-2.04, 1.17, 21.35], [-4.08, -2.34, 31.87], [-2.92, -1.34, 29.71], [-4.08, -2.34, 27.48], [-2.89, -1.39, 25.33], [-4.07, -2.35, 21.67], [-2.24, -1.1, 19.83], [-0.59, 0.68, 31.87], [-5.53, -1.84, 29.71], [-0.59, 0.68, 27.48], [-5.49, -1.79, 25.33], [-0.36, 0.7, 23.18], [-6.06, -1.39, 19.83], [-1.46, 5.21, 31.87], [-0.3, 6.22, 29.71], [-1.46, 5.21, 27.48], [-0.28, 6.19, 25.21], [-1.51, 5.33, 22.82], [-0.02, 6.58, 20.86], [-2.33, 2.69, 31.87], [-1.17, 3.7, 29.71], [-2.33, 2.69, 27.48], [-1.15, 3.72, 25.21], [-2.46, 2.86, 23.18], [-1.63, 3.73, 20.85], [-4.95, 2.19, 31.87], [-3.79, 3.19, 29.71], [-4.95, 2.19, 27.48], [-3.84, 3.2, 25.33], [-4.81, 2.16, 22.85], [-3.9, 2.49, 19.82]], "relaxed_positions_A": [[-2.03, 1.17, 6.53], [-4.07, 2.35, 7.36], [-4.07, 0.0, 8.19], [-2.03, 1.17, 9.02], [-4.07, 2.35, 9.85], [-4.07, 0.0, 10.68], [-2.03, 1.17, 11.52], [-4.07, 2.35, 12.35], [-4.07, 0.0, 13.18], [-2.04, 1.17, 13.98], [-4.07, 2.35, 14.85], [-4.08, -0.01, 15.65], [-2.04, 1.17, 16.44], [-4.06, 2.35, 17.42], [-4.11, 0.0, 18.09], [-2.04, 1.17, 18.85], [-4.07, -2.35, 6.53], [-6.1, -1.17, 7.36], [-6.1, 3.52, 8.19], [-4.07, -2.35, 9.02], [-6.1, -1.17, 9.85], [-6.1, 3.52, 10.68], [-4.07, -2.35, 11.52], [-6.1, -1.17, 12.35], [-6.1, 3.52, 13.18], [-4.07, -2.35, 14.02], [-0.01, 2.35, 14.85], [-6.09, 3.52, 15.65], [-4.07, -2.35, 16.52], [-0.01, 2.34, 17.42], [0.01, -0.03, 18.09], [-4.07, -2.35, 19.04], [0.0, 4.7, 6.53], [-2.03, 5.87, 7.36], [-2.03, 3.52, 8.19], [0.0, 4.7, 9.02], [-2.03, 5.87, 9.85], [-2.03, 3.52, 10.68], [-6.1, 1.17, 11.52], [-2.03, 5.87, 12.35], [-2.03, 3.52, 13.18], [-6.1, 1.17, 14.01], [-2.04, 5.88, 14.85], [-2.04, 3.53, 15.65], [-6.11, 1.18, 16.49], [-2.04, 5.88, 17.42], [-2.02, 3.55, 18.09], [-6.11, 1.18, 18.98], [-5.82, -0.33, 31.81], [-4.66, 0.68, 29.65], [-5.82, -0.33, 27.41], [-4.67, 0.69, 25.2], [-5.94, -0.41, 22.86], [-4.61, 0.32, 20.84], [-3.2, 0.17, 31.81], [-2.04, 1.18, 29.65], [-3.2, 0.17, 27.41], [-2.04, 1.18, 25.23], [-3.27, -0.03, 23.13], [-2.03, 1.17, 21.29], [-4.08, -2.34, 31.81], [-2.92, -1.34, 29.65], [-4.08, -2.34, 27.41], [-2.91, -1.39, 25.29], [-4.07, -2.35, 21.78], [-2.36, -1.0, 19.98], [-0.59, 0.68, 31.81], [-5.53, -1.84, 29.65], [-0.59, 0.68, 27.41], [-5.49, -1.81, 25.29], [-0.37, 0.72, 23.12], [-6.1, -1.54, 19.97], [-1.46, 5.21, 31.81], [-0.3, 6.21, 29.65], [-1.46, 5.21, 27.41], [-0.3, 6.2, 25.2], [-1.47, 5.35, 22.86], [-0.0, 6.42, 20.83], [-2.33, 2.69, 31.81], [-1.17, 3.7, 29.65], [-2.33, 2.69, 27.41], [-1.15, 3.7, 25.19], [-2.47, 2.84, 23.12], [-1.49, 3.84, 20.84], [-4.95, 2.19, 31.81], [-3.79, 3.19, 29.65], [-4.95, 2.19, 27.41], [-3.83, 3.21, 25.28], [-4.82, 2.13, 22.86], [-3.75, 2.54, 19.99]], "largest_force_eV_per_A": 0.065}, "notes_on_the_results": {"warnings": ["The joined cell has rearranged, moving an atom of Tc in Tc by 1.2 Å, and another search could end elsewhere."]}, "run_times": ["structure search with the learned potential PET-MAD and D3 (90 atoms): 167 s on 16 vCPUs (AMD EPYC).", "r²SCAN+rVV10 relaxation of a slab in our DFT code, 5 runs (42 to 90 atoms): 126 to 1,633 s each on 16 vCPUs (AMD EPYC).", "r²SCAN+rVV10 single point of a slab in our DFT code, 2 runs (90 atoms): 406 to 434 s each on 60 vCPUs (Intel Xeon).", "r²SCAN+rVV10 single point of a slab in our DFT code, 3 runs (42 to 48 atoms): 43 to 152 s each on 16 vCPUs (AMD EPYC)."]}